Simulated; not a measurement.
{"formula": "Na2WO4", "space_group": "Fd-3m", "property": "relaxed structure and ground state", "method": {"name": "r²SCAN+D4", "program": "dft", "in_general": "The crystal is relaxed with density functional theory in a plane-wave PAW code, using r²SCAN+D4, with spin. That is r²SCAN, a meta-GGA functional, with the D4 correction for dispersion forces. DFT starts from a learned potential's guess (PET-MAD or PET-OMat) where that lies near the starting structure, and from the starting structure too where the guess goes far. A few collinear magnetic orders are tried wherever a moment survives, and the relaxation keeps the starting symmetry unless such an order lowers it. All this is at 0 K, for perfectly ordered crystals, without zero-point energy, spin–orbit coupling or a Hubbard U. D4 adds an attraction between pairs of atoms, whose strength goes by their elements, their numbers of neighbours and their estimated charges, and a term for triples. For many elements the pairs' strength can change abruptly with the number of neighbours, which put steps of up to 40 meV per atom in the energies of their measured crystals as we scaled the cells. Such steps turned up with Be, Na, Mg, K, Ca, Cr, Mn, Fe, Co, Ni, Rb, Sr, Tc, Ru, Pd, In, Sn, Cs, Ba, Eu, Re, Os, Tl and Pb, though seldom with some of them. Smaller ones, of up to about 7 meV per atom, also turned up with some of the other elements, most often Mo and W."}, "notes": ["The dispersion term of r²SCAN+D4 can change abruptly with an atom's number of neighbours. As we scaled measured crystals' cells, this put steps of up to 18 meV per atom in the energies of some with Na. We didn't check this crystal or its elements' references for such a step. One could make its cell and energy wrong."], "values": {"volume_Å3_per_atom": 13.26, "density_g_per_cm3": 5.25, "formation_energy_eV_per_atom": -2.36, "band_gap_eV": 5.72, "least_direct_gap_eV": 5.75, "magnetic_order": "none"}, "structure": {"origin_choice": 2, "cell": {"a": 9.056}, "sites": [["Na", "16c", 0, 0, 0], ["W", "8b", 0.375, 0.375, 0.375], ["O", "32e", 0.2613, 0.2613, 0.2613]], "relaxed_in": "r²SCAN+D4", "starting_structure": "a measured one from the Crystallography Open Database", "before_relaxation": {"space_group": "Fd-3m", "origin_choice": 2, "cell": {"a": 9.13}, "sites": [["Na", "16c", 0, 0, 0], ["W", "8b", 0.375, 0.375, 0.375], ["O", "32e", 0.2622, 0.2622, 0.2622]]}}, "measured": ["Measured at 298 K: a = 9.130 Å (Fortes, Acta Crystallographica E, 2015; COD 2240656). The relaxed volume is 2.4% smaller. In the measured cell, the relaxed fractional coordinates put every atom within 0.02 Å of its measured place."], "notes_on_the_results": {"notes": ["Relaxed Na₂WO₄: space group Fd-3m, 14 atoms in the primitive cell, 13.26 Å³ per atom, 5.25 g/cm³", "Neighbours: Na has 6 O at 2.37 Å [NaO₆ octahedron, angles 85 to 95°]. W has 4 O at 1.78 Å [WO₄ tetrahedron]. O has 1 W at 1.78 Å and 3 Na at 2.37 Å. The shortest Na–Na distance is 3.20 Å, Na–W 3.75 Å and W–W 3.92 Å.", "Formation energy: −2.360 eV per atom, from bcc Na (space group Im-3m), bcc W (space group Im-3m) and O₂ molecules.", "Magnetism: no moments survive from a start with parallel spins.", "Band gap (r²SCAN+D4): 5.72 eV, indirect, from Γ to a point near k = (0.6, 0, 0). The least direct gap is 5.75 eV, at Γ. Here k is in the reciprocal axes of the conventional cell."]}, "run_times": {"this_calculation": ["r²SCAN+D4 single point, 2 runs (14 atoms): 6 s (6×6×6 k-mesh) and 12 s (4×4×4 k-mesh, spin-polarised) on 4 vCPUs (Intel Xeon).", "r²SCAN+D4 relaxation (14 atoms, 4×4×4 k-mesh, 4 steps): 11 s on 4 vCPUs (AMD EPYC).", "r²SCAN+D4 single point with band energies, 2 runs (14 atoms, 4×4×4 k-mesh): 6 s (bands at 8 k-points) and 8 s (bands at 33 k-points) on 4 vCPUs.", "Together these used 2.9 vCPU-minutes."]}}